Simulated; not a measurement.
{"formula": "La2RhIrP2O2", "space_group": "P-4m2", "property": "band gap", "method": {"name": "HSE06, without phonons or spin–orbit coupling, but for the values that name the coupling", "program": "dft", "known_error": "In our tests HSE06 closed several narrow gaps, of up to 0.3 eV, and an optical one of 0.75 eV. A zero can also be false where the real crystal has a lower symmetry."}, "notes": ["The calculation keeps the crystal's symmetry, so it could miss a gap that needs orbitals or charges to order, or atoms to pair."], "structure": {"cell": {"a": 4.019, "c": 8.619}, "sites": [["La", "2g", 0, 0.5, 0.3554], ["Rh", "1a", 0, 0, 0], ["Ir", "1b", 0.5, 0.5, 0], ["P", "2g", 0, 0.5, 0.8565], ["O", "1c", 0.5, 0.5, 0.5], ["O", "1d", 0, 0, 0.5]], "relaxed_in": "r²SCAN", "starting_structure": "a calculated one from the Open Quantum Materials Database"}, "values": {"band_gap_eV": 0.0, "band_gap_with_spin_orbit_eV": 0.0}, "ground_state": {"method": "r²SCAN", "program": "dft", "energy_above_hull_meV_per_atom": 0, "band_gap_eV": 0.0, "band_gap_with_spin_orbit_eV": 0.0, "magnetic_order": "none"}, "notes_on_the_results": {"notes": ["When HSE06 is made self-consistent with spin–orbit coupling, there is still no gap."]}, "run_times": {"this_property": ["HSE06 single point with band energies (8 atoms, 128 k-points, bands at 4 k-points): 98 s on 16 vCPUs (AMD EPYC).", "HSE06 single point (8 atoms, 128 k-points): 43 s on 16 vCPUs (AMD EPYC).", "r²SCAN+SOC single point with band energies (8 atoms, 192 k-points, with a search for the band edges over many further k-points): 22 s on 16 vCPUs (AMD EPYC).", "HSE06+SOC single point with band energies (8 atoms, 128 k-points, bands at 2 k-points): 3.1 min on 16 vCPUs (AMD EPYC).", "Together these used 94 vCPU-minutes."]}}